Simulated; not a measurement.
{"series": "The ions of MMe3(SMe), in the gas", "what_changes": "the central atom, M", "about": "These values are gathered from the members' own records, and the series may have further members that aren't given here. A pair of members is compared in the methods that have both. The methods disagree on it if two put it in opposite orders, each by more than any stated margin, and it's otherwise too close to tell if one is within that margin. Signs are counted likewise. A percentage is null where the mean size is within the margin. Agreement between methods doesn't show that they're right.", "quantities": [{"quantity": "the vertical ionisation energy, in eV", "methods_and_checks": ["Single points in PySCF, in a triple-zeta basis with diffuse functions (quadruple zeta for CCSD(T)), on ωB97X-D3(BJ) structures, with a shared spin–orbit shift and, unless the value is vertical, zero-point energy. A member may never have been made. The check that follows covers only the members that are marked as within it. On 58 measured vertical ionisation energies of main-group molecules (all closed-shell, and mostly halides, hydrides and organics), ωB97M-V is off by a mean of 0.14 eV (1.3%), which passes the limit of 3% that was set beforehand, as do its trends."], "members": [{"member": "SiMe3(SMe)", "ωB97M-V": 8.65, "PBE0-D3(BJ)": 8.47, "r²SCAN-D4": 8.39, "B2GP-PLYP-D3(BJ)": 8.61, "CCSD(T)": 8.74}, {"member": "GeMe3(SMe)", "ωB97M-V": 8.46, "PBE0-D3(BJ)": 8.28, "r²SCAN-D4": 8.2, "B2GP-PLYP-D3(BJ)": 8.41, "CCSD(T)": 8.52}, {"member": "SnMe3(SMe)", "ωB97M-V": 8.39, "PBE0-D3(BJ)": 8.2, "r²SCAN-D4": 8.09, "B2GP-PLYP-D3(BJ)": 8.32, "CCSD(T)": 8.45}], "agreement": {"margin": 0.05, "all methods": {"on_each_member's_sign": {"agree": 3, "disagree": 0}, "on_each_pair's_order": {"agree": 3, "disagree": 0}}, "PBE0-D3(BJ) against ωB97M-V": {"on_each_member's_sign": {"agree": 3, "disagree": 0}, "on_each_pair's_order": {"agree": 3, "disagree": 0}, "mean_difference": -0.183, "mean_absolute_difference_as_percent_of_the_mean_size": 2.2, "mean_absolute_difference_in_changes_between_members_as_percent_of_their_mean_size": 3.8}, "r²SCAN-D4 against ωB97M-V": {"on_each_member's_sign": {"agree": 3, "disagree": 0}, "on_each_pair's_order": {"agree": 3, "disagree": 0}, "mean_difference": -0.273, "mean_absolute_difference_as_percent_of_the_mean_size": 3.2, "mean_absolute_difference_in_changes_between_members_as_percent_of_their_mean_size": 15.4}, "B2GP-PLYP-D3(BJ) against ωB97M-V": {"on_each_member's_sign": {"agree": 3, "disagree": 0}, "on_each_pair's_order": {"agree": 3, "disagree": 0}, "mean_difference": -0.0533, "mean_absolute_difference_as_percent_of_the_mean_size": 0.6, "mean_absolute_difference_in_changes_between_members_as_percent_of_their_mean_size": 11.5}, "CCSD(T) against ωB97M-V": {"on_each_member's_sign": {"agree": 3, "disagree": 0}, "on_each_pair's_order": {"agree": 3, "disagree": 0}, "mean_difference": 0.07, "mean_absolute_difference_as_percent_of_the_mean_size": 0.8, "mean_absolute_difference_in_changes_between_members_as_percent_of_their_mean_size": 11.5}}}, {"quantity": "the adiabatic ionisation energy, in eV", "methods_and_checks": ["Single points in PySCF, in a triple-zeta basis with diffuse functions (quadruple zeta for CCSD(T)), on ωB97X-D3(BJ) structures, with a shared spin–orbit shift and, unless the value is vertical, zero-point energy. A member may never have been made. Each ion has the lowest form that any start reached. Other isomers weren't searched for, and may lie lower. The check that follows covers only the members that are marked as within it. On 34 measured adiabatic ionisation energies of main-group molecules (mostly small hydrides, halides and alkyls, and none of Ga, In, Sn or Zn), ωB97M-V is off by a mean of 0.16 eV (1.6%), which passes the limit of 3% that was set beforehand, as do its trends."], "members": [{"member": "SiMe3(SMe)", "ωB97M-V": 8.33, "PBE0-D3(BJ)": 8.19, "r²SCAN-D4": 8.15, "B2GP-PLYP-D3(BJ)": 8.3, "CCSD(T)": 8.44}, {"member": "GeMe3(SMe)", "ωB97M-V": 8.17, "PBE0-D3(BJ)": 8.03, "r²SCAN-D4": 7.99, "B2GP-PLYP-D3(BJ)": 8.13, "CCSD(T)": 8.26}, {"member": "SnMe3(SMe)", "ωB97M-V": 8.06, "PBE0-D3(BJ)": 7.92, "r²SCAN-D4": 7.88, "B2GP-PLYP-D3(BJ)": 8.0, "CCSD(T)": 8.14}], "agreement": {"margin": 0.05, "all methods": {"on_each_member's_sign": {"agree": 3, "disagree": 0}, "on_each_pair's_order": {"agree": 3, "disagree": 0}}, "PBE0-D3(BJ) against ωB97M-V": {"on_each_member's_sign": {"agree": 3, "disagree": 0}, "on_each_pair's_order": {"agree": 3, "disagree": 0}, "mean_difference": -0.14, "mean_absolute_difference_as_percent_of_the_mean_size": 1.7, "mean_absolute_difference_in_changes_between_members_as_percent_of_their_mean_size": 0.0}, "r²SCAN-D4 against ωB97M-V": {"on_each_member's_sign": {"agree": 3, "disagree": 0}, "on_each_pair's_order": {"agree": 3, "disagree": 0}, "mean_difference": -0.18, "mean_absolute_difference_as_percent_of_the_mean_size": 2.2, "mean_absolute_difference_in_changes_between_members_as_percent_of_their_mean_size": 0.0}, "B2GP-PLYP-D3(BJ) against ωB97M-V": {"on_each_member's_sign": {"agree": 3, "disagree": 0}, "on_each_pair's_order": {"agree": 3, "disagree": 0}, "mean_difference": -0.0433, "mean_absolute_difference_as_percent_of_the_mean_size": 0.5, "mean_absolute_difference_in_changes_between_members_as_percent_of_their_mean_size": 11.1}, "CCSD(T) against ωB97M-V": {"on_each_member's_sign": {"agree": 3, "disagree": 0}, "on_each_pair's_order": {"agree": 3, "disagree": 0}, "mean_difference": 0.0933, "mean_absolute_difference_as_percent_of_the_mean_size": 1.1, "mean_absolute_difference_in_changes_between_members_as_percent_of_their_mean_size": 11.1}}}, {"quantity": "the peak of the total cross section for ionisation by electrons, in Å²", "methods_and_checks": ["The binary-encounter-Bethe (BEB) model, on PySCF's Hartree–Fock orbitals with its threshold moved to DFT's ionisation energy, or on G₀W₀'s levels from ωB97X-D3(BJ). Both have core potentials beyond Ne. On 13 measured peak cross sections of main-group molecules (etchants, CO2 and halides of Si, Ga, Ge and Sn), BEB on Hartree–Fock's levels is off by a mean of 1.54 Å² (20.6%), and it misses the limits that were set beforehand (20% in values, 50% in their differences, and 85% of those with the right sign). On those 13, BEB on G₀W₀'s levels is off by 22.7%, and misses the limits too. On 7 more (alcohols, oxides of nitrogen and C2H2), which are too few to judge, the two are off by 12.5% and 20.6%, or 16.1% and 19.5% with a rough value for SiMe4."], "members": [{"member": "SiMe3(SMe)", "BEB on Hartree–Fock's levels": 18.5, "BEB on G₀W₀'s levels": 20.5}, {"member": "GeMe3(SMe)", "BEB on Hartree–Fock's levels": 18.9, "BEB on G₀W₀'s levels": 20.9}, {"member": "SnMe3(SMe)", "BEB on Hartree–Fock's levels": 19.6, "BEB on G₀W₀'s levels": 21.6}], "agreement": {"BEB on G₀W₀'s levels against BEB on Hartree–Fock's levels": {"on_each_member's_sign": {"agree": 3, "disagree": 0}, "on_each_pair's_order": {"agree": 3, "disagree": 0}, "mean_difference": 2.0, "mean_absolute_difference_as_percent_of_the_mean_size": 10.5, "mean_absolute_difference_in_changes_between_members_as_percent_of_their_mean_size": 0.0}}}, {"quantity": "the mean static electronic polarisability, in Å³", "methods_and_checks": ["ωB97M-V without its VV10 term, in PySCF, with all electrons in x2c-TZVPPall and diffuse functions. The polarisability is the electronic part alone, from the dipole in small static fields. The check that follows covers only the members that are marked as within it. On 16 measured polarisabilities (of hydrides, halides, three metallocenes and OsO4), ωB97M-V is off by a mean of 0.31 Å³ (3.6%), which passes the limit of 6% that was set beforehand, as do its trends."], "members": [{"member": "SiMe3(SMe)", "ωB97M-V": 14.7}, {"member": "GeMe3(SMe)", "ωB97M-V": 15.5}, {"member": "SnMe3(SMe)", "ωB97M-V": 17.0}]}]}